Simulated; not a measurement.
{"series": "Ions by the loss of SiH3 from M(SiH3)2, in the gas", "what_changes": "the central atom, M", "about": "These values are gathered from the members' own records, and the series may have further members that aren't given here. A pair of members is compared in the methods that have both. The methods disagree on it if two put it in opposite orders, each by more than any stated margin, and it's otherwise too close to tell if one is within that margin. Signs are counted likewise. A percentage is null where the mean size is within the margin. Agreement between methods doesn't show that they're right.", "quantities": [{"quantity": "the threshold at 0 K of dissociative attachment, with the electron on what is lost, in eV", "methods_and_checks": ["A threshold is the least energy that an electron has to bring for the parts at rest, with no barrier or resonance calculated, and a negative one means that the step gives out energy. Single points in PySCF, in a triple-zeta basis with diffuse functions (quadruple zeta for CCSD(T)), on ωB97X-D3(BJ) structures, with a shared spin–orbit shift and, unless the value is vertical, zero-point energy. A member may never have been made. Each ion has the lowest form that any start reached. Other isomers weren't searched for, and may lie lower. Thresholds of attachment aren't checked against measurements."], "members": [{"member": "e⁻ + Mg(SiH3)2 → Mg(SiH3) + SiH3⁻", "ωB97M-V": 1.11, "PBE0-D3(BJ)": 1.09, "r²SCAN-D4": 1.04, "B2GP-PLYP-D3(BJ)": 1.19, "CCSD(T)": 1.17}, {"member": "e⁻ + Zn(SiH3)2 → Zn(SiH3) + SiH3⁻", "ωB97M-V": 1.44, "PBE0-D3(BJ)": 1.43, "r²SCAN-D4": 1.42, "B2GP-PLYP-D3(BJ)": 1.54, "CCSD(T)": 1.52}, {"member": "e⁻ + B(SiH3)2 → B(SiH3) + SiH3⁻", "note": "B(SiH3) keeps 1 imaginary mode, of up to 205i cm⁻¹, which pushing the atoms that way didn't remove.", "ωB97M-V": 1.85, "PBE0-D3(BJ)": 2.22, "r²SCAN-D4": 2.12, "B2GP-PLYP-D3(BJ)": 2.13, "CCSD(T)": 1.78}, {"member": "e⁻ + Al(SiH3)2 → Al(SiH3) + SiH3⁻", "ωB97M-V": 0.1, "PBE0-D3(BJ)": 0.5, "r²SCAN-D4": 0.6, "B2GP-PLYP-D3(BJ)": 0.44, "CCSD(T)": 0.25}, {"member": "e⁻ + Ga(SiH3)2 → Ga(SiH3) + SiH3⁻", "ωB97M-V": -0.02, "PBE0-D3(BJ)": 0.2, "r²SCAN-D4": 0.29, "B2GP-PLYP-D3(BJ)": 0.24, "CCSD(T)": 0.04}, {"member": "e⁻ + In(SiH3)2 → In(SiH3) + SiH3⁻", "ωB97M-V": -0.15, "PBE0-D3(BJ)": -0.02, "r²SCAN-D4": 0.03, "B2GP-PLYP-D3(BJ)": -0.01, "CCSD(T)": -0.19}, {"member": "e⁻ + Si(SiH3)2 → Si(SiH3) + SiH3⁻", "ωB97M-V": 1.29, "PBE0-D3(BJ)": 1.34, "r²SCAN-D4": 1.27, "B2GP-PLYP-D3(BJ)": 1.4, "CCSD(T)": 1.28}, {"member": "e⁻ + Ge(SiH3)2 → Ge(SiH3) + SiH3⁻", "ωB97M-V": 1.05, "PBE0-D3(BJ)": 1.16, "r²SCAN-D4": 1.1, "B2GP-PLYP-D3(BJ)": 1.25, "CCSD(T)": 1.1}, {"member": "e⁻ + Sn(SiH3)2 → Sn(SiH3) + SiH3⁻", "ωB97M-V": 0.78, "PBE0-D3(BJ)": 0.88, "r²SCAN-D4": 0.8, "B2GP-PLYP-D3(BJ)": 0.99, "CCSD(T)": 0.82}, {"member": "e⁻ + P(SiH3)2 → P(SiH3) + SiH3⁻", "ωB97M-V": 1.51, "PBE0-D3(BJ)": 1.58, "r²SCAN-D4": 1.55, "B2GP-PLYP-D3(BJ)": 1.64, "CCSD(T)": 1.48}, {"member": "e⁻ + As(SiH3)2 → As(SiH3) + SiH3⁻", "ωB97M-V": 1.24, "PBE0-D3(BJ)": 1.35, "r²SCAN-D4": 1.32, "B2GP-PLYP-D3(BJ)": 1.41, "CCSD(T)": 1.21}, {"member": "e⁻ + Sb(SiH3)2 → Sb(SiH3) + SiH3⁻", "ωB97M-V": 0.95, "PBE0-D3(BJ)": 1.05, "r²SCAN-D4": 0.98, "B2GP-PLYP-D3(BJ)": 1.12, "CCSD(T)": 0.9}, {"member": "e⁻ + Bi(SiH3)2 → Bi(SiH3) + SiH3⁻", "ωB97M-V": 0.59, "PBE0-D3(BJ)": 0.69, "r²SCAN-D4": 0.59, "B2GP-PLYP-D3(BJ)": 0.76, "CCSD(T)": 0.5}, {"member": "e⁻ + Se(SiH3)2 → Se(SiH3) + SiH3⁻", "ωB97M-V": 1.81, "PBE0-D3(BJ)": 1.9, "r²SCAN-D4": 1.85, "B2GP-PLYP-D3(BJ)": 2.01, "CCSD(T)": 1.87}, {"member": "e⁻ + Te(SiH3)2 → Te(SiH3) + SiH3⁻", "ωB97M-V": 1.23, "PBE0-D3(BJ)": 1.36, "r²SCAN-D4": 1.28, "B2GP-PLYP-D3(BJ)": 1.45, "CCSD(T)": 1.27}], "agreement": {"margin": 0.05, "all methods": {"on_each_member's_sign": {"agree": 13, "disagree": 0, "too_close_to_tell": 2}, "on_each_pair's_order": {"agree": 96, "disagree": 2, "too_close_to_tell": 7}}, "PBE0-D3(BJ) against ωB97M-V": {"on_each_member's_sign": {"agree": 13, "disagree": 0, "too_close_to_tell": 2}, "on_each_pair's_order": {"agree": 99, "disagree": 1, "too_close_to_tell": 5}, "mean_difference": 0.13, "mean_absolute_difference_as_percent_of_the_mean_size": 13.3, "mean_absolute_difference_in_changes_between_members_as_percent_of_their_mean_size": 17.1}, "r²SCAN-D4 against ωB97M-V": {"on_each_member's_sign": {"agree": 13, "disagree": 0, "too_close_to_tell": 2}, "on_each_pair's_order": {"agree": 99, "disagree": 1, "too_close_to_tell": 5}, "mean_difference": 0.0973, "mean_absolute_difference_as_percent_of_the_mean_size": 11.1, "mean_absolute_difference_in_changes_between_members_as_percent_of_their_mean_size": 22.2}, "B2GP-PLYP-D3(BJ) against ωB97M-V": {"on_each_member's_sign": {"agree": 13, "disagree": 0, "too_close_to_tell": 2}, "on_each_pair's_order": {"agree": 100, "disagree": 1, "too_close_to_tell": 4}, "mean_difference": 0.185, "mean_absolute_difference_as_percent_of_the_mean_size": 18.4, "mean_absolute_difference_in_changes_between_members_as_percent_of_their_mean_size": 11.4}, "CCSD(T) against ωB97M-V": {"on_each_member's_sign": {"agree": 14, "disagree": 0, "too_close_to_tell": 1}, "on_each_pair's_order": {"agree": 99, "disagree": 0, "too_close_to_tell": 6}, "mean_difference": 0.0147, "mean_absolute_difference_as_percent_of_the_mean_size": 5.7, "mean_absolute_difference_in_changes_between_members_as_percent_of_their_mean_size": 10.6}}}, {"quantity": "the threshold at 0 K of dissociative ionisation, in eV", "methods_and_checks": ["A threshold is the least energy that an electron has to bring for the parts at rest, with no barrier or resonance calculated, and a negative one means that the step gives out energy. Single points in PySCF, in a triple-zeta basis with diffuse functions (quadruple zeta for CCSD(T)), on ωB97X-D3(BJ) structures, with a shared spin–orbit shift and, unless the value is vertical, zero-point energy. A member may never have been made. Each ion has the lowest form that any start reached. Other isomers weren't searched for, and may lie lower. The check that follows covers only the members that are marked as within it. On 16 measured thresholds of dissociative ionisation (of halomethanes, three hydrides and three carbonyls), ωB97M-V is off by a mean of 0.25 eV (2.1%), which passes the limit of 3% that was set beforehand, as do its trends."], "members": [{"member": "e⁻ + Mg(SiH3)2 → Mg(SiH3)⁺ + SiH3 + 2 e⁻", "ωB97M-V": 8.93, "PBE0-D3(BJ)": 8.96, "r²SCAN-D4": 8.92, "B2GP-PLYP-D3(BJ)": 8.86, "CCSD(T)": 8.99}, {"member": "e⁻ + Zn(SiH3)2 → Zn(SiH3)⁺ + SiH3 + 2 e⁻", "ωB97M-V": 9.68, "PBE0-D3(BJ)": 9.65, "r²SCAN-D4": 9.73, "B2GP-PLYP-D3(BJ)": 9.56, "CCSD(T)": 9.72}, {"member": "e⁻ + B(SiH3)2 → B(SiH3)⁺ + SiH3 + 2 e⁻", "ωB97M-V": 11.52, "PBE0-D3(BJ)": 11.61, "r²SCAN-D4": 11.53, "B2GP-PLYP-D3(BJ)": 11.44, "CCSD(T)": 11.44}, {"member": "e⁻ + Al(SiH3)2 → Al(SiH3)⁺ + SiH3 + 2 e⁻", "ωB97M-V": 8.88, "PBE0-D3(BJ)": 9.11, "r²SCAN-D4": 9.1, "B2GP-PLYP-D3(BJ)": 8.95, "CCSD(T)": 9.08}, {"member": "e⁻ + Ga(SiH3)2 → Ga(SiH3)⁺ + SiH3 + 2 e⁻", "ωB97M-V": 8.82, "PBE0-D3(BJ)": 8.85, "r²SCAN-D4": 8.9, "B2GP-PLYP-D3(BJ)": 8.79, "CCSD(T)": 8.86}, {"member": "e⁻ + In(SiH3)2 → In(SiH3)⁺ + SiH3 + 2 e⁻", "ωB97M-V": 8.47, "PBE0-D3(BJ)": 8.39, "r²SCAN-D4": 8.38, "B2GP-PLYP-D3(BJ)": 8.31, "CCSD(T)": 8.37}, {"member": "e⁻ + Si(SiH3)2 → Si(SiH3)⁺ + SiH3 + 2 e⁻", "ωB97M-V": 10.22, "PBE0-D3(BJ)": 10.42, "r²SCAN-D4": 10.42, "B2GP-PLYP-D3(BJ)": 10.25, "CCSD(T)": 10.31}, {"member": "e⁻ + Ge(SiH3)2 → Ge(SiH3)⁺ + SiH3 + 2 e⁻", "ωB97M-V": 9.94, "PBE0-D3(BJ)": 10.03, "r²SCAN-D4": 10.07, "B2GP-PLYP-D3(BJ)": 9.97, "CCSD(T)": 10.0}, {"member": "e⁻ + Sn(SiH3)2 → Sn(SiH3)⁺ + SiH3 + 2 e⁻", "ωB97M-V": 9.33, "PBE0-D3(BJ)": 9.36, "r²SCAN-D4": 9.35, "B2GP-PLYP-D3(BJ)": 9.33, "CCSD(T)": 9.33}, {"member": "e⁻ + P(SiH3)2 → P(SiH3)⁺ (rearranged) + SiH3 + 2 e⁻", "note": "P(SiH3)⁺ has 1 stretched or broken Si–H bond (2.60 Å) and 1 new P–H contact at a bonding distance (1.42 Å). So this value isn't comparable with an intact ion's.", "ωB97M-V": 10.85, "PBE0-D3(BJ)": 10.93, "r²SCAN-D4": 10.9, "B2GP-PLYP-D3(BJ)": 10.86, "CCSD(T)": 10.94}, {"member": "e⁻ + As(SiH3)2 → As(SiH3)⁺ (rearranged) + SiH3 + 2 e⁻", "note": "As(SiH3)⁺ has 1 new As–H contact at a bonding distance (1.62 Å). So this value isn't comparable with an intact ion's.", "ωB97M-V": 10.91, "PBE0-D3(BJ)": 10.94, "r²SCAN-D4": 10.9, "B2GP-PLYP-D3(BJ)": 10.93, "CCSD(T)": 10.96}, {"member": "e⁻ + Sb(SiH3)2 → Sb(SiH3)⁺ + SiH3 + 2 e⁻", "ωB97M-V": 10.58, "PBE0-D3(BJ)": 10.65, "r²SCAN-D4": 10.64, "B2GP-PLYP-D3(BJ)": 10.56, "CCSD(T)": 10.52}, {"member": "e⁻ + Bi(SiH3)2 → Bi(SiH3)⁺ + SiH3 + 2 e⁻", "ωB97M-V": 9.56, "PBE0-D3(BJ)": 9.62, "r²SCAN-D4": 9.59, "B2GP-PLYP-D3(BJ)": 9.53, "CCSD(T)": 9.44}, {"member": "e⁻ + Se(SiH3)2 → Se(SiH3)⁺ + SiH3 + 2 e⁻", "ωB97M-V": 12.34, "PBE0-D3(BJ)": 12.29, "r²SCAN-D4": 12.24, "B2GP-PLYP-D3(BJ)": 12.3, "CCSD(T)": 12.34}, {"member": "e⁻ + Te(SiH3)2 → Te(SiH3)⁺ + SiH3 + 2 e⁻", "ωB97M-V": 11.21, "PBE0-D3(BJ)": 11.19, "r²SCAN-D4": 11.07, "B2GP-PLYP-D3(BJ)": 11.16, "CCSD(T)": 11.15}], "agreement": {"margin": 0.05, "all methods": {"on_each_member's_sign": {"agree": 15, "disagree": 0}, "on_each_pair's_order": {"agree": 101, "disagree": 0, "too_close_to_tell": 4}}, "PBE0-D3(BJ) against ωB97M-V": {"on_each_member's_sign": {"agree": 15, "disagree": 0}, "on_each_pair's_order": {"agree": 102, "disagree": 0, "too_close_to_tell": 3}, "mean_difference": 0.0507, "mean_absolute_difference_as_percent_of_the_mean_size": 0.7, "mean_absolute_difference_in_changes_between_members_as_percent_of_their_mean_size": 7.1}, "r²SCAN-D4 against ωB97M-V": {"on_each_member's_sign": {"agree": 15, "disagree": 0}, "on_each_pair's_order": {"agree": 102, "disagree": 0, "too_close_to_tell": 3}, "mean_difference": 0.0333, "mean_absolute_difference_as_percent_of_the_mean_size": 0.8, "mean_absolute_difference_in_changes_between_members_as_percent_of_their_mean_size": 8.7}, "B2GP-PLYP-D3(BJ) against ωB97M-V": {"on_each_member's_sign": {"agree": 15, "disagree": 0}, "on_each_pair's_order": {"agree": 103, "disagree": 0, "too_close_to_tell": 2}, "mean_difference": -0.0293, "mean_absolute_difference_as_percent_of_the_mean_size": 0.5, "mean_absolute_difference_in_changes_between_members_as_percent_of_their_mean_size": 5.3}, "CCSD(T) against ωB97M-V": {"on_each_member's_sign": {"agree": 15, "disagree": 0}, "on_each_pair's_order": {"agree": 103, "disagree": 0, "too_close_to_tell": 2}, "mean_difference": 0.014, "mean_absolute_difference_as_percent_of_the_mean_size": 0.7, "mean_absolute_difference_in_changes_between_members_as_percent_of_their_mean_size": 7.4}}}, {"quantity": "the threshold at 0 K of dissociative attachment, with the electron on what remains, in eV", "methods_and_checks": ["A threshold is the least energy that an electron has to bring for the parts at rest, with no barrier or resonance calculated, and a negative one means that the step gives out energy. Single points in PySCF, in a triple-zeta basis with diffuse functions (quadruple zeta for CCSD(T)), on ωB97X-D3(BJ) structures, with a shared spin–orbit shift and, unless the value is vertical, zero-point energy. A member may never have been made. Each ion has the lowest form that any start reached. Other isomers weren't searched for, and may lie lower. Thresholds of attachment aren't checked against measurements."], "members": [{"member": "e⁻ + Mg(SiH3)2 → Mg(SiH3)⁻ + SiH3", "ωB97M-V": 1.27, "PBE0-D3(BJ)": 1.21, "r²SCAN-D4": 1.19, "B2GP-PLYP-D3(BJ)": 1.29, "CCSD(T)": 1.23}, {"member": "e⁻ + Zn(SiH3)2 → Zn(SiH3)⁻ + SiH3", "ωB97M-V": 1.58, "PBE0-D3(BJ)": 1.5, "r²SCAN-D4": 1.48, "B2GP-PLYP-D3(BJ)": 1.57, "CCSD(T)": 1.57}, {"member": "e⁻ + B(SiH3)2 → B(SiH3)⁻ + SiH3", "ωB97M-V": 2.39, "PBE0-D3(BJ)": 2.38, "r²SCAN-D4": 2.23, "B2GP-PLYP-D3(BJ)": 2.45, "CCSD(T)": 2.27}, {"member": "e⁻ + Al(SiH3)2 → Al(SiH3)⁻ + SiH3", "ωB97M-V": 0.98, "PBE0-D3(BJ)": 0.99, "r²SCAN-D4": 0.93, "B2GP-PLYP-D3(BJ)": 1.06, "CCSD(T)": 0.92}, {"member": "e⁻ + Ga(SiH3)2 → Ga(SiH3)⁻ + SiH3", "ωB97M-V": 0.85, "PBE0-D3(BJ)": 0.82, "r²SCAN-D4": 0.75, "B2GP-PLYP-D3(BJ)": 0.91, "CCSD(T)": 0.79}, {"member": "e⁻ + In(SiH3)2 → In(SiH3)⁻ + SiH3", "ωB97M-V": 0.59, "PBE0-D3(BJ)": 0.51, "r²SCAN-D4": 0.41, "B2GP-PLYP-D3(BJ)": 0.57, "CCSD(T)": 0.45}, {"member": "e⁻ + Si(SiH3)2 → Si(SiH3)⁻ + SiH3", "ωB97M-V": 1.09, "PBE0-D3(BJ)": 0.81, "r²SCAN-D4": 0.59, "B2GP-PLYP-D3(BJ)": 0.98, "CCSD(T)": 0.91}, {"member": "e⁻ + Ge(SiH3)2 → Ge(SiH3)⁻ + SiH3", "ωB97M-V": 0.93, "PBE0-D3(BJ)": 0.78, "r²SCAN-D4": 0.55, "B2GP-PLYP-D3(BJ)": 0.92, "CCSD(T)": 0.82}, {"member": "e⁻ + Sn(SiH3)2 → Sn(SiH3)⁻ + SiH3", "ωB97M-V": 0.73, "PBE0-D3(BJ)": 0.61, "r²SCAN-D4": 0.37, "B2GP-PLYP-D3(BJ)": 0.76, "CCSD(T)": 0.61}, {"member": "e⁻ + P(SiH3)2 → P(SiH3)⁻ + SiH3", "ωB97M-V": 1.3, "PBE0-D3(BJ)": 1.29, "r²SCAN-D4": 1.16, "B2GP-PLYP-D3(BJ)": 1.33, "CCSD(T)": 1.23}, {"member": "e⁻ + As(SiH3)2 → As(SiH3)⁻ + SiH3", "ωB97M-V": 1.12, "PBE0-D3(BJ)": 1.11, "r²SCAN-D4": 0.99, "B2GP-PLYP-D3(BJ)": 1.15, "CCSD(T)": 1.02}, {"member": "e⁻ + Sb(SiH3)2 → Sb(SiH3)⁻ + SiH3", "ωB97M-V": 0.73, "PBE0-D3(BJ)": 0.73, "r²SCAN-D4": 0.6, "B2GP-PLYP-D3(BJ)": 0.79, "CCSD(T)": 0.64}, {"member": "e⁻ + Bi(SiH3)2 → Bi(SiH3)⁻ + SiH3", "ωB97M-V": 0.42, "PBE0-D3(BJ)": 0.42, "r²SCAN-D4": 0.3, "B2GP-PLYP-D3(BJ)": 0.48, "CCSD(T)": 0.3}, {"member": "e⁻ + Se(SiH3)2 → Se(SiH3)⁻ + SiH3", "ωB97M-V": 0.66, "PBE0-D3(BJ)": 0.61, "r²SCAN-D4": 0.47, "B2GP-PLYP-D3(BJ)": 0.67, "CCSD(T)": 0.58}, {"member": "e⁻ + Te(SiH3)2 → Te(SiH3)⁻ + SiH3", "ωB97M-V": 0.35, "PBE0-D3(BJ)": 0.33, "r²SCAN-D4": 0.19, "B2GP-PLYP-D3(BJ)": 0.39, "CCSD(T)": 0.27}], "agreement": {"margin": 0.05, "all methods": {"on_each_member's_sign": {"agree": 15, "disagree": 0}, "on_each_pair's_order": {"agree": 92, "disagree": 4, "too_close_to_tell": 9}}, "PBE0-D3(BJ) against ωB97M-V": {"on_each_member's_sign": {"agree": 15, "disagree": 0}, "on_each_pair's_order": {"agree": 95, "disagree": 1, "too_close_to_tell": 9}, "mean_difference": -0.0593, "mean_absolute_difference_as_percent_of_the_mean_size": 6.1, "mean_absolute_difference_in_changes_between_members_as_percent_of_their_mean_size": 14.2}, "r²SCAN-D4 against ωB97M-V": {"on_each_member's_sign": {"agree": 15, "disagree": 0}, "on_each_pair's_order": {"agree": 93, "disagree": 4, "too_close_to_tell": 8}, "mean_difference": -0.185, "mean_absolute_difference_as_percent_of_the_mean_size": 18.5, "mean_absolute_difference_in_changes_between_members_as_percent_of_their_mean_size": 23.5}, "B2GP-PLYP-D3(BJ) against ωB97M-V": {"on_each_member's_sign": {"agree": 15, "disagree": 0}, "on_each_pair's_order": {"agree": 99, "disagree": 1, "too_close_to_tell": 5}, "mean_difference": 0.022, "mean_absolute_difference_as_percent_of_the_mean_size": 4.2, "mean_absolute_difference_in_changes_between_members_as_percent_of_their_mean_size": 9.0}, "CCSD(T) against ωB97M-V": {"on_each_member's_sign": {"agree": 15, "disagree": 0}, "on_each_pair's_order": {"agree": 97, "disagree": 0, "too_close_to_tell": 8}, "mean_difference": -0.092, "mean_absolute_difference_as_percent_of_the_mean_size": 9.2, "mean_absolute_difference_in_changes_between_members_as_percent_of_their_mean_size": 8.8}}}]}